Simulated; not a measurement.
{"formula": "YRhSb", "space_group": "Pnma", "property": "electric field gradients and quadrupole couplings", "method": {"name": "r²SCAN", "program": "dft", "known_error": "In our tests on 74 crystals, 83 quadrupole couplings of various elements lay typically 10% from the measured ones, and within 25% four times in five, though small ones can be far off."}, "notes": ["The gradients are for atoms at rest. Vzz is the tensor's principal value of largest size. A coupling is the size of eQVzz/h, for the isotope's tabulated quadrupole moment Q (Stone, IAEA, INDC(NDS)-0833, 2021).", "Spin–orbit coupling is left out, which can move the gradients at and beside Sb. In our tests it moved some heavy elements' by next to nothing, and Bi's in Bi₂Se₃ by over half."], "caution": "Some of these results are doubtful; see the notes after them.", "structure": {"cell": {"a": 7.175, "b": 4.531, "c": 7.824}, "sites": [["Y", "4c", 0.009, 0.25, 0.2021], ["Rh", "4c", 0.3061, 0.25, 0.9174], ["Sb", "4c", 0.1947, 0.25, 0.5917]], "relaxed_in": "r²SCAN", "starting_structure": "a calculated one from the Open Quantum Materials Database"}, "values": {"sites": {"Y": {"Vzz_1e21_V_per_m2": 1.23, "asymmetry": 0.98}, "Rh": {"Vzz_1e21_V_per_m2": 4.26, "asymmetry": 0.53}, "Sb": {"Vzz_1e21_V_per_m2": 7.93, "asymmetry": 0.18, "Vzz_axis": "at 79° to its shortest bond (to Rh)", "isotope": "121Sb", "quadrupole_coupling_size_MHz": 104, "highest_NQR_line_MHz": 31.0}}}, "ground_state": {"method": "r²SCAN", "program": "dft", "energy_above_hull_meV_per_atom": 0, "magnetic_order": "none"}, "notes_on_the_results": {"notes": ["By Löwdin's projections, Sb's p orbital along the axis of Vzz holds 1.18 electrons, and the two across it 1.23 each on average. These counts move charge from anions to cations, so they compare only between sites with like neighbours, and to about 0.03 electron. In our tests an imbalance of under 0.2 electron followed the gradient poorly.", "At Y and Rh, a coarser mesh of k-points may change the gradient by up to a quarter, or by 0.04 × 10²¹ V/m² where it is small.", "Where the asymmetry is near 1, Vzz's sign and axis say little."]}, "run_times": {"this_property": ["r²SCAN single point with electric field gradients, 2 runs (12 atoms): 12 s (360 k-points) and 15 s (756 k-points) on 16 vCPUs.", "r²SCAN single point (12 atoms, 360 k-points): 15 s on 16 vCPUs (AMD EPYC).", "Together these used 11 vCPU-minutes."]}}